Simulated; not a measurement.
{"formula": "Rb4Th2(P2Se6)3", "space_group": "P-1", "property": "point defect", "of": {"defect": "Br on Se's site", "site": ["Se", "2i", 0.2734, 0.0296, 0.9793]}, "method": {"name": "HSE06 supercell at one k-point, with the atoms held where r²SCAN+rVV10 left them after a search in PBEsol, and corrected for its size", "program": "VASP 6.6.1, with our DFT code for the band gap and the permittivities, and pydefect 0.10.1 for the correction"}, "notes": ["VASP then ran HSE06 on four of the defect's structures and on the perfect cell, with the atoms held. Those are the states that were stable in r²SCAN or might become so, and the hybrid hasn't tested any other charge. The valence-band top is the perfect cell's highest level, moved by r²SCAN's step from its k-point to the true top, and the gap of 2.3 eV is HSE06's by our DFT code. These values leave out spin–orbit coupling, which hardly changes the ground state's gap.", "Only the nearest neighbours are listed, so longer bonds may be left out.", "The remaining notes are on the crystal's structure and ground state.", "A measured crystal that otherwise matches it is reported with a distortion to a lower symmetry, which the calculated one lacks.", "The gap in r²SCAN+rVV10 is typically 20 to 30% too narrow, by our tests."], "caution": "Some of these results are doubtful; see the notes after them.", "values": {"host_band_gap_eV": 2.33, "stable_charges": [1, -1], "transition_levels": [{"charges": "+1/-1", "above_valence_band_eV": 1.19, "below_conduction_band_eV": 1.14}]}, "structure": {"cell": {"a": 10.3, "b": 10.546, "c": 16.693, "alpha": 90.4, "beta": 107.74, "gamma": 91.85}, "sites": [["Rb", "2i", 0.0239, 0.2521, 0.0321], ["Rb", "2i", 0.2585, 0.3186, 0.3705], ["Rb", "2i", 0.296, 0.8296, 0.6522], ["Rb", "2i", 0.4541, 0.7394, 0.9597], ["Th", "2i", 0.1948, 0.7755, 0.2784], ["Th", "2i", 0.2266, 0.2813, 0.6705], ["P", "2i", 0.0444, 0.9579, 0.7739], ["P", "2i", 0.0704, 0.5764, 0.4906], ["P", "2i", 0.2154, 0.085, 0.8512], ["P", "2i", 0.2739, 0.5695, 0.1218], ["P", "2i", 0.4599, 0.4948, 0.2152], ["P", "2i", 0.4911, 0.9285, 0.4466], ["Se", "2i", 0.0053, 0.9419, 0.351], ["Se", "2i", 0.0126, 0.2454, 0.4858], ["Se", "2i", 0.0313, 0.5647, 0.3518], ["Se", "2i", 0.0996, 0.7644, 0.7789], ["Se", "2i", 0.1105, 0.2711, 0.8271], ["Se", "2i", 0.1139, 0.0019, 0.1673], ["Se", "2i", 0.1237, 0.5171, 0.1871], ["Se", "2i", 0.2448, 0.4886, 0.0001], ["Se", "2i", 0.2734, 0.0296, 0.9793], ["Se", "2i", 0.2725, 0.5155, 0.5657], ["Se", "2i", 0.2945, 0.1129, 0.5379], ["Se", "2i", 0.2959, 0.7768, 0.1279], ["Se", "2i", 0.3574, 0.4507, 0.8195], ["Se", "2i", 0.3692, 0.7668, 0.4687], ["Se", "2i", 0.3741, 0.0831, 0.7886], ["Se", "2i", 0.3789, 0.0112, 0.3269], ["Se", "2i", 0.4181, 0.2947, 0.2186], ["Se", "2i", 0.468, 0.6175, 0.3277]], "relaxed_in": "r²SCAN+rVV10", "starting_structure": "a measured one from the Crystallography Open Database"}, "ground_state": {"method": "r²SCAN+rVV10", "program": "our DFT code", "energy_above_hull_meV_per_atom": 0, "magnetic_order": "none"}, "notes_on_the_results": {"notes": ["Charges from +1 to −1 were calculated, in a supercell of 60 atoms whose images lie 10.3 Å apart. There, at one mean-value k-point, away from Γ, VASP relaxed 13 defect structures with PBEsol, and then, with r²SCAN+rVV10, the best at each charge that the defect held. A relaxation stops, often at its first step in the second functional, once it is predicted to gain under 4 meV more in the first or 8 meV in the second, and that gain is counted. One that runs out of steps may have up to 50 meV left. The size correction (after Kumagai and Oba) uses a static permittivity of 9.2 to 11.9 by axis. Of three sites it is on the one that is lowest at a charge of +1, by 0.39 and 0.46 eV in PBEsol. Its other charges were started only there, and on another site its levels may differ. Of the 36 sites that Se has, only three were calculated.", "As the Fermi level rises through the gap, the defect's charge goes from +1 to −1. (+1/−1) lies 1.19 eV above the valence-band top and 1.14 eV below the conduction-band bottom. It takes more than one electron at once (negative U), and there the charge 0 lies 0.20 eV higher.", "Counting from the valence-band top, the study from r²SCAN+rVV10's energies, in the same gap, has (+1/−1) at 1.12 eV.", "At a charge of +1, it has 1 P at 2.27 Å, where Se had 1 P at 2.13 Å. At a charge of −1, it has 4 Se at 3.17 to 3.85 Å, 1 P at 3.28 Å and 2 Rb at 3.33 to 3.53 Å, where Se had 1 P at 2.13 Å, and lies 1.2 Å off the site.", "Much of the conduction-band bottom lies on Th, whose 5f levels r²SCAN+rVV10 misplaces, so the defect's levels are less sure than usual.", "The remaining notes are on the crystal's structure and ground state.", "The crystal's relaxation began in space group P1 with 60 atoms in the primitive cell, and ended within 0.03 Å of the higher symmetry of space group P-1."], "on_the_method": {"known_error": "Twenty donors' levels were 0.13 eV from measured ones on average, but the eight deeper than 0.1 eV were 0.3 off and the worst 1.2."}}, "run_times": {"this_property": ["Our DFT code, r²SCAN single point (60 atoms, 9 k-points): 5 s on one H100 GPU.", "Our DFT code, r²SCAN single point (60 atoms, 24 k-points): 73 s on 16 vCPUs (Intel Xeon).", "Our DFT code, r²SCAN single point with band energies, 4 runs (60 atoms): from 32 s (12 k-points, bands at 4 k-points) to 3.4 min (9 k-points, bands at 15 k-points) on 16 vCPUs (AMD EPYC), summing to 7.5 min.", "Our DFT code, HSE06 single point with band energies (60 atoms, 4 k-points, bands at 3 k-points): 37 min on 32 vCPUs (AMD EPYC).", "Our DFT code, r²SCAN DFPT Γ-point phonons, permittivity and Born charges with their ground state (60 atoms, 12 k-points, further k-points of its own for the field's response): 35 s on one H100 GPU.", "pydefect, finite-size charge corrections, 41 runs: 2 to 5 s each on 4 vCPUs (AMD EPYC), summing to 2.2 min.", "Its runs, timed or not, include those on the perfect crystal, and the semilocal search for the defect's structures."]}}